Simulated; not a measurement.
{"formula": "Pr2O2Se", "space_group": "P-3m1", "property": "surface energy and band edges", "of": {"face": "(1 0 -1 0)", "termination": "half a plane of Se, with PrO at 1.17 Å beneath it as cut"}, "method": {"name": "r²SCAN on a slab, with HSE06 for the band edges that are marked so", "program": "our DFT code", "known_error": "In our tests on ten faces, ionisation energies were on average 0.4 eV off in HSE06 and 0.8 in r²SCAN, and up to 1.1 and 1.7 too low (MgO), and seven faces' affinities 0.3 and 0.4 eV off on average, and up to 0.9 and 1.2; the surface energy is untested."}, "notes": ["The band edges are the crystal's own, and leave out the face's states in the gap.", "The cut leaves half of one plane on each side, and a face that ends in a whole plane can have very different values.", "The cut breaks 10.4 Pr–Se (3.11 Å) and 7.0 Pr–O (2.42 Å) bonds per nm², for the two new faces together.", "The band edges leave out the 4f levels of Pr, which may really lie in the gap and set the ionisation energy or the affinity.", "The slab is bare and stoichiometric. A learned potential (PET-OMat) chose its cut and starting positions, from which r²SCAN relaxed it, with its middle held. A reconstruction may have been missed.", "The remaining notes are on the crystal's structure and ground state.", "Pr is calculated as trivalent, with its 4f electrons held in the core, so their moment and levels are left out. Its PAW file is pslibrary's, regenerated with an added f projector that was set by agreement with VASP.", "Pr's filled 4f level can really lie above the anions' bands, and narrow the gap greatly.", "The gap in r²SCAN is usually too narrow, unless a real 4f level lies inside it."], "caution": "The crystal's structure or ground state is in some doubt; see the notes after the results.", "values": {"surface_energy_J_per_m2": 1.06, "ionisation_energy_eV": 5.65, "electron_affinity_eV": 3.13, "ionisation_energy_hse06_eV": 5.97, "electron_affinity_hse06_eV": 2.82, "gap_at_face_eV": 2.38, "filled_surface_states_above_valence_top_eV": 0.15, "tensile_surface_stress_averaged_over_directions_N_per_m": -0.2, "outer_atoms_move_out_from_slab_middle_A": {"Se": 0.12}}, "structure": {"cell": {"a": 4.047, "c": 7.104}, "sites": [["Pr", "2d", "1/3", "2/3", 0.288], ["O", "2d", "1/3", "2/3", 0.6256], ["Se", "1a", 0, 0, 0]], "relaxed_in": "r²SCAN", "starting_structure": "a measured one from the Crystallography Open Database", "slab": {"atoms": 60, "thickness_A": 21.0, "surface_cell": {"a": 7.1, "b": 8.09, "gamma": 90.0}}}, "ground_state": {"method": "r²SCAN", "program": "our DFT code", "energy_above_hull_meV_per_atom": 0, "magnetic_order_without_4f_moments": "none"}, "notes_on_the_results": {"notes": ["The remaining notes are on the crystal's structure and ground state.", "Learned potentials relaxed some other structures of this formula and put them higher, and DFT didn't calculate them, so one may still be lower."]}, "run_times": {"this_property": ["The learned potential PET-OMat, first guess at the structure, which DFT may not use (5 atoms): 6 s on 4 vCPUs (AMD EPYC).", "The learned potential PET-OMat, screening and relaxations of candidate slabs, 3 runs (at most 128 atoms): from 20 s (1 face) to 1.7 min (12 faces) on 16 vCPUs, summing to 2.8 min.", "Our DFT code, r²SCAN relaxation in a fixed cell, 4 runs (cell with vacuum): from 18 s (25 atoms, 8 k-points, 5 steps) to 29 s (35 atoms, 8 k-points, 6 steps) on 16 vCPUs (AMD EPYC), summing to 97 s.", "Our DFT code, r²SCAN relaxation in a fixed cell, 2 runs (16 k-points, cell with vacuum): 12 s (15 atoms, 2 steps) and 13 s (10 atoms, 4 steps) on 4 vCPUs (AMD EPYC).", "Our DFT code, r²SCAN single point, 9 runs: from 5 s (5 atoms, 100 k-points) to 36 s (25 atoms, 15 k-points, cell with vacuum) on 4 vCPUs (AMD EPYC), summing to 2.3 min.", "Our DFT code, r²SCAN single point, 3 runs (cell with vacuum): from 11 s (40 atoms, 9 k-points) to 25 s (60 atoms, 9 k-points) on 16 vCPUs (AMD EPYC), summing to 57 s.", "Our DFT code, r²SCAN single point with band energies, 2 runs (cell with vacuum): 47 s (35 atoms, 15 k-points, bands at 32 k-points) and 48 s (60 atoms, 9 k-points, bands at 16 k-points) on 16 vCPUs (AMD EPYC).", "Our DFT code, r²SCAN single point with band energies, 3 runs: from 6 s (5 atoms, 75 k-points, bands at 1 k-point) to 17 s (15 atoms, 25 k-points, bands at 16 k-points, cell with vacuum) on 4 vCPUs (AMD EPYC), summing to 30 s.", "Our DFT code, HSE06 single point, 4 runs: from 16 s (5 atoms, 144 k-points) to 13 min (40 atoms, 4 k-points, cell with vacuum) on 16 vCPUs (AMD EPYC), summing to 19 min.", "Together these used 7.1 vCPU-hours.", "These runs were for 3 cuts of its faces together."]}}